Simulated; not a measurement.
{"what": "The passage of one S atom through monolayer 1H-WSe₂ with two Se vacancies, one in each face and as close as they can be.", "series": ["Non-metal atoms through monolayer 1H-WSe₂ with two Se vacancies, one in each face and as close as they can be (the atom changes)", "S atoms through openings in monolayer 1H-WSe₂ (the opening changes)", "S atoms through sheets with two chalcogen vacancies, one in each face and as close as they can be (the sheet changes)"], "method": "Plane-wave PAW DFT in VASP 6.6.1, with Gaussian smearing of 0.01 eV, and a correction of the energy for the cell's dipole. Structures, and every value that names no other method, are from r²SCAN+rVV10 on Γ alone, at its own lattice constant. Structures, paths and vibrations are on quicker settings (450 eV, coarser grids and softer datasets), and the values under energies are single points at 500 eV. At each minimum and top the next lower total moment was tried too. So was the next higher, if the free guest and the empty sheet have that much, if moments were opposed, or if the gap for turning a spin was under 1.2 eV. Where a low-lying state had two or more unpaired electrons on separate atoms, one start with those opposed was tried as well. The values of HSE06+D3(BJ), rev-vdW-DF2, RPBE+D3(0) are single points at those structures, from r²SCAN+rVV10's lowest spin state and any of another total within 0.4 eV, and not their own minima or saddles. D3 is added by the library dftd3, with no three-body term. Each value under energies includes the change that r²SCAN+rVV10 gave on a shifted 2×2 k-mesh. The periodic cell is neutral, with one guest, and the sheet free-standing, with no substrate or field. Spin is collinear, with no spin–orbit coupling. Energies are static, with no zero-point or thermal terms, except where they say so.", "search": "The learned potential PET-MAD-S 1.6 proposed the structures: it dropped the atom on up to ten spots of each face (or of one, where they're alike) and put it at 16 random places in the sheet, all within 2.5 Å of the defect's middle, and relaxed 11 ways through, of which 1 had its minima relaxed in DFT. The minima and tops given here were then relaxed in r²SCAN+rVV10, with every atom free and the cell fixed, by our own optimiser. A hop's images were roughly relaxed across it, each with a spring to its proposed place, and its saddle was then converged with no spring. A saddle's order was tested only in the guest's own vibrations. The atom was also dropped into the widest channel in r²SCAN+rVV10 itself, and straight over the potential's best landing if that lay within the sheet and no other drop had reached it. The path is the lowest over all those hops, which may be joined through copies by symmetry. Hops that looked far lower than the highest weren't climbed. No path was tried on which the atom stays behind in place of one of the sheet's, or carries one away, so a lower route may exist.", "lab_check": "This kind missed its only measured barrier: r²SCAN+rVV10 gives 4.2 eV for H through flat graphene, four times the 1.0 eV that one lab infers for it (Sun et al., arXiv:1912.09220), perhaps of another process. H's binding to graphene is within 3% of a value inferred from its lifetime on graphite, and Si's bond in graphene's vacancy within 4% of its imaged length. Six of seven observed sites or moments are right. The exception is H on h-BN, which is seen on B in a thin film, and here rests unbonded. Nothing is checked for the chalcogenides, or for a barrier at a defect.", "known_errors": "The search can miss a lower path or minimum. Two random cases that were searched again, harder and from another seed, gave the same within 1 meV, which is too few to say how often. The cell's size is still untested for atoms. The other functionals are at the main one's lattice constant, so part of their spread is strain. In graphene and h-BN, RPBE gains about 0.8 eV for each Å by which the sheet's bonds lengthen in all, which can be most of a low barrier, and rev-vdW-DF2 a third of that. ", "definitions": "A minimum counts if the guest has pulled none of the sheet's atoms from its place and lies within 3.3 Å of the defect's axis, or else only where no other was found. A landing is the lowest such one that an atom dropped from that side relaxed into, which can lie within the sheet, or any lower one on the paths at over 2.2 Å from the middle on that side, if the way from there has the same top. A barrier is the path's top over that landing, so it leaves out the energy to get away again afterwards. The binding energy is the free atom's and the empty sheet's, less that of the deepest minimum that counts, which needn't lie on the path. A height is over the sheet's middle plane, as that lies about the atom.", "empty_sheet": {"cell": "W27Se52", "lattice_constant_A": 3.304, "faces_are_alike": true, "widest_straight_channel_radius_to_the_nuclei_A": 1.79, "cell_moment_muB": 0, "gap_between_the_cells_levels_at_Γ_eV": {"r²SCAN+rVV10": 1.29, "HSE06+D3(BJ)": 1.69}, "about": "It was relaxed from the lowest form that an earlier search, in our DFT code, had found from starts near the plain cut. One whose atoms have hopped to other sites could be lower.", "largest_move_as_the_opening_relaxed_A": 0.29}, "free_atom_moment_muB": {"r²SCAN+rVV10": 2.0, "HSE06+D3(BJ)": 2.0, "rev-vdW-DF2": 2.0, "RPBE+D3(0)": 2.0}, "outcome": "In r²SCAN+rVV10 the top lies 3.9 eV under the free atom, so the barrier and any rate are only those of moving between two bound sites, and not of getting free. In r²SCAN+rVV10 the cell's moment is 0 μB at the upper landing and 2 at the top, so the barrier assumes that the spin changes freely on the way. In r²SCAN+rVV10 the opening holds the atom 4.3 eV more tightly than the perfect sheet's face does, so getting away costs more than passing.", "energies": {"barrier_from_above_eV": {"r²SCAN+rVV10": 2.04, "HSE06+D3(BJ)": 1.98, "rev-vdW-DF2": 2.3, "RPBE+D3(0)": 2.25}, "binding_energy_eV": {"r²SCAN+rVV10": 5.96, "HSE06+D3(BJ)": 6.42, "rev-vdW-DF2": 5.97, "RPBE+D3(0)": 5.54}, "top_over_the_free_atom_eV": {"r²SCAN+rVV10": -3.91, "HSE06+D3(BJ)": -4.44, "rev-vdW-DF2": -3.67, "RPBE+D3(0)": -3.3}, "deepest_minimum_over_an_adatom_on_the_perfect_sheet_eV": {"r²SCAN+rVV10": -4.34, "HSE06+D3(BJ)": -4.68, "rev-vdW-DF2": -4.18, "RPBE+D3(0)": -3.86}, "top_over_an_adatom_on_the_perfect_sheet_eV": {"r²SCAN+rVV10": -2.3, "HSE06+D3(BJ)": -2.7, "rev-vdW-DF2": -1.89, "RPBE+D3(0)": -1.61}}, "agreement": {"barrier_from_above": "The 4 functionals span 0.32 eV (16% of r²SCAN+rVV10's value), and agree on the sign.", "binding_energy": "The 4 functionals span 0.88 eV (15% of r²SCAN+rVV10's value), and agree on the sign.", "top_over_the_free_atom": "The 4 functionals span 1.14 eV (29% of r²SCAN+rVV10's value), and agree on the sign."}, "the_guest's_vibrations_per_cm": {"about": "Harmonic, and negative where imaginary. The sheet is held still, so the top's lowest, which is taken as the one along the path, can be real. Those under about 100, or 200 for H, are within the noise.", "at_the_landing_from_above": [329, 340, 379], "at_the_top": [-102, 466, 469]}, "what_zero_point_energy_would_add_to_the_barrier_eV": -0.01, "rates": {"about": "Passages a second of an atom at the upper landing, by harmonic transition-state theory with no tunnelling: the prefactor times exp(−barrier/kT). The prefactor has only the guest's own vibrations and zero-point energy, with the sheet held still and soft or imaginary modes taken as at least 50 cm⁻¹, so it's rough, by a factor of ten or more. It leaves out getting away on the far side, and the atom's leaving, pairing or etching the sheet by easier ways.", "at_25_C": {"log10_of_the_prefactor_per_s": 12.7, "log10_of_the_rate_per_s": {"r²SCAN+rVV10": -21.7, "HSE06+D3(BJ)": -20.7, "rev-vdW-DF2": -26.1, "RPBE+D3(0)": -25.3}, "spread_in_decades": 5.4}, "at_400_C": {"log10_of_the_prefactor_per_s": 12.8, "log10_of_the_rate_per_s": {"r²SCAN+rVV10": -2.5, "HSE06+D3(BJ)": -2.1, "rev-vdW-DF2": -4.5, "RPBE+D3(0)": -4.1}, "spread_in_decades": 2.4}}, "landing_from_above": {"height_A": 1.64, "nearest_neighbours_A": {"W": [2.37, 2.37, 2.37]}, "moment_in_the_guest's_paw_sphere_muB": 0.0, "guest_bader_charge_e": -0.77, "largest_move_of_a_sheet_atom_A": 0.16, "cell_moment_muB": 0, "gap_between_the_cells_levels_at_Γ_eV": {"r²SCAN+rVV10": 1.35, "HSE06+D3(BJ)": 1.75}}, "top_of_the_path": {"height_A": 0.0, "nearest_neighbours_A": {"W": [2.25, 2.25, 2.25]}, "moment_in_the_guest's_paw_sphere_muB": 0.1, "guest_bader_charge_e": -0.9, "largest_move_of_a_sheet_atom_A": 0.64, "sheet_bonds_opened": ["W–W from 2.80 to 3.90 Å", "W–W from 2.80 to 3.90 Å", "W–W from 2.80 to 3.89 Å"], "cell_moment_muB": {"r²SCAN+rVV10": 2.0, "HSE06+D3(BJ)": 2.0, "rev-vdW-DF2": 2.0, "RPBE+D3(0)": 2.0}, "gap_between_the_cells_levels_at_Γ_eV": {"r²SCAN+rVV10": 1.08, "HSE06+D3(BJ)": 1.49}, "energy_of_deforming_the_sheet_alone_eV": 3.81}, "path": {"about": "From above to below, in r²SCAN+rVV10 on the quicker settings and the coarser mesh. Energies count from the landing from above, and the images' include the smearing's entropy. Images are only roughly relaxed, on springs, and can lie a few per cent over a saddle. Of two humps in a hop that mirror each other only one was climbed.", "steps": [{"minimum_eV": 0.0, "height_A": 1.64, "nearest_neighbours_A": {"W": [2.37, 2.37, 2.37]}}, {"hop": "climbed", "top_eV": 1.93, "images_height_A": [1.64, 1.26, 0.8, 0.0, -0.79, -1.26, -1.64], "images_eV": [0.0, 0.65, 1.81, 1.93, 1.8, 0.66, 0.0], "images_cell_moment_muB": [0.0, 0.0, 2.0, 2.0, 2.0, 0.0, 0.0]}, {"minimum_eV": 0.0, "height_A": -1.64, "nearest_neighbours_A": {"W": [2.37, 2.37, 2.37]}}], "crosses_this_far_from_the_axis_A": 0.0}, "structures": {"about": "Cartesian positions in Å, from r²SCAN+rVV10, of the guest and then of 24 of the sheet's atoms about its way.", "cell": [[14.869, 8.585, 0.0], [-14.869, 8.585, 0.0], [0.0, 0.0, 17.0]], "empty": ["W 3.25 -1.88 0.00", "W 1.40 0.81 0.00", "Se 3.16 0.02 1.65", "Se 3.16 0.02 -1.65", "W 4.90 0.95 0.00", "W -1.40 0.81 0.00", "W -3.28 3.76 0.00", "Se -1.60 2.73 1.65", "Se -1.60 2.73 -1.65", "W 0.00 3.75 0.00", "Se 1.60 2.73 1.65", "Se 1.60 2.73 -1.65", "W 3.28 3.76 0.00", "W -1.62 -4.72 0.00", "W -3.25 -1.88 0.00", "Se -1.56 -2.75 1.65", "Se -1.56 -2.75 -1.65", "W 1.62 -4.72 0.00", "W 0.00 -1.62 0.00", "Se 1.56 -2.75 1.65", "Se 1.56 -2.75 -1.65", "W -4.90 0.95 0.00", "Se -3.16 0.02 1.65", "Se -3.16 0.02 -1.65"], "landing_from_above": ["S 0.00 0.00 1.67", "W 3.27 -1.89 0.03", "W 1.52 0.88 0.07", "Se 3.27 0.02 1.69", "Se 3.19 0.00 -1.63", "W 4.92 0.96 0.00", "W -1.52 0.88 0.08", "W -3.29 3.79 0.00", "Se -1.65 2.82 1.69", "Se -1.60 2.76 -1.63", "W 0.00 3.77 0.03", "Se 1.65 2.82 1.69", "Se 1.60 2.76 -1.63", "W 3.29 3.79 0.00", "W -1.63 -4.74 0.00", "W -3.27 -1.89 0.03", "Se -1.61 -2.84 1.69", "Se -1.59 -2.76 -1.63", "W 1.63 -4.74 0.00", "W 0.00 -1.76 0.08", "Se 1.61 -2.84 1.69", "Se 1.59 -2.76 -1.62", "W -4.92 0.95 0.00", "Se -3.26 0.02 1.69", "Se -3.19 0.00 -1.63"], "top_of_the_path": ["S 0.00 0.00 0.00", "W 3.26 -1.88 0.00", "W 1.95 1.13 0.00", "Se 3.34 -0.01 1.72", "Se 3.34 -0.01 -1.72", "W 4.99 0.91 0.00", "W -1.95 1.13 0.00", "W -3.28 3.86 0.00", "Se -1.66 2.89 1.72", "Se -1.66 2.89 -1.72", "W 0.00 3.76 0.00", "Se 1.66 2.89 1.72", "Se 1.66 2.89 -1.72", "W 3.28 3.86 0.00", "W -1.71 -4.77 0.00", "W -3.26 -1.88 0.00", "Se -1.68 -2.88 1.72", "Se -1.68 -2.88 -1.72", "W 1.71 -4.77 0.00", "W 0.00 -2.25 0.00", "Se 1.68 -2.88 1.72", "Se 1.68 -2.88 -1.72", "W -4.99 0.91 0.00", "Se -3.33 -0.01 1.72", "Se -3.34 -0.01 -1.72"]}, "run_times": ["r²SCAN+rVV10 relaxations of the perfect sheet's unit in VASP, at eight lattice constants (3 atoms): 619 s on 32 vCPUs (AMD EPYC).", "r²SCAN+rVV10 relaxation in VASP, with any trials of other spin states, 6 runs (79 to 80 atoms): 591 to 7,621 s each on 32 vCPUs (AMD EPYC, Intel Xeon).", "a search for resting places and paths, by the learned potential PET-MAD-S 1.6 (80 atoms): 962 s on 8 vCPUs (AMD EPYC).", "r²SCAN+rVV10 relaxation of one image across its path, in VASP, 6 runs (80 atoms): 2,267 to 10,683 s each on 16 vCPUs (AMD EPYC, Intel Xeon).", "r²SCAN+rVV10 search for the lowest crossing of two spin states, in VASP (80 atoms): 9,761 s on 32 vCPUs (AMD EPYC).", "r²SCAN+rVV10 search for a saddle in VASP, with the guest's vibrations and any trials of other spin states there (80 atoms): 8,845 s on 32 vCPUs (AMD EPYC).", "single points in VASP, with any trials of other spin states, by r²SCAN+rVV10, rev-vdW-DF2, RPBE+D3(0), 4 runs (1 to 80 atoms): 1,037 to 14,508 s each on 16 vCPUs (AMD EPYC).", "single points in VASP, with any trials of other spin states, by r²SCAN+rVV10, HSE06+D3(BJ), 3 runs (79 to 80 atoms): 3,016 to 15,336 s each on 32 vCPUs (AMD EPYC).", "single points in VASP, with any trials of other spin states, by r²SCAN+rVV10 (79 atoms): 8,535 s on 16 vCPUs (AMD EPYC).", "the guest's vibrations by finite differences, in r²SCAN+rVV10, in VASP (80 atoms): 1,386 s on 16 vCPUs (Intel Xeon).", "single points of the free guest in VASP, with no result as it ran out of memory: 717 s on 8 vCPUs (Intel Xeon).", "single points in VASP, with any trials of other spin states, by r²SCAN+rVV10, HSE06+D3(BJ) (1 atoms): 791 s on 8 vCPUs (Intel Xeon).", "single points in VASP, with any trials of other spin states, by r²SCAN+rVV10 (1 atoms): 139 s on 8 vCPUs (AMD EPYC)."]}